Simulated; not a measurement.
{"material": "amorphous Lu₀.₉Al₀.₁O₁.₅ on GaP", "family": "amorphous insulators on silicon, germanium and other cubic channels", "design": {"channel": "GaP", "host": "Lu", "guest": "Al", "share": 0.1, "nitrogen": 0}, "what": "one periodic stack of amorphous Lu₀.₉Al₀.₁O₁.₅ and GaP(001), with two interfaces", "formula": "Al5Ga48Lu43O84P40", "method": "A stack is periodic, with two abrupt interfaces on GaP(001), and has no native oxide, interlayer, hydrogen or fixed charge. Both of the channel's faces end in Ga. The insulator has just enough extra anions to take the electrons of the faces' cut bonds. The insulator was melted and quenched between the faces by the learned potential PET-MAD, with every mass set to 25 u, under restraints that keep the channel whole, its back bonds free of anions, the anions apart and the film unpolarised. Then r²SCAN relaxed it for up to about eight steps at one k-point, with the channel's inner planes held, and lined up the two sides by the potentials at their atoms. The insulator's edges are medians over 6 cells of the glass alone, which PET-MAD quenched and r²SCAN relaxed. They are from PBE0 with 1/ε∞ of exact exchange, in one snapshot of PET-MAD's zero-point and 300 K vibrations. The channel's edges are HSE06's at r²SCAN's lattice, with the valence edge raised as spin–orbit coupling raises r²SCAN's. The code is our DFT code, but for the channel's lattice and spin–orbit shift and the glass's ε∞, which are VASP's.", "check_against_measurements": {"summary": "This method failed its check, against internal photoemission from one group on 12 channels and photoemission from seven groups on silicon. Between channels, a change in the insulator's conduction edge over the channel's valence edge was 0.68 eV off (root mean square), where 0.5 was allowed and predicting no change gives 0.70. A change of insulator was 0.69 eV off for electrons, against 0.64, and 0.87 for holes, against 0.92. Without silica, both were about twice as far off as predicting no change. Against internal photoemission, the conduction edges of insulators other than silica lay 0.5 eV too low on silicon, on average, and 0.5 eV too high on germanium. Barriers for holes were 0.7 eV too high on average, and Al₂O₃'s and HfO₂'s on silicon 0.9 to 2.3 eV too high. Nine of the alloy channels weren't compared, SiGe among them. The channel's gap, which the barrier for electrons subtracts, is unchecked, as are the density, the permittivity and the bonds.", "properties": {}}, "caveats": ["The potential feels no long-range field, and it sets where the ions near the interface end up, and so the interface's dipole. Melting eight pairs again in r²SCAN moved their mean barriers by up to 0.7 eV, and the standard errors leave that out.", "A stack has a gap if r²SCAN gives it over 0.3 eV at its one k-point. The others are averaged in, and the mean is unsound if they are the majority.", "By our own rule, a cell is partly crystallised if its cations' strongest Bragg peak is over half a perfect crystal's. Glassy ones have 0.15 to 0.4 of it, and some lie between.", "The hybrid's gaps of these glasses can miss those of real films by about 2 eV either way. Silica's is 9.9 eV against a measured 8.9 (Afanas'ev and Stesmans, 2000)."], "this_stack": {"electron_barrier_ev": 1.523, "hole_barrier_ev": 1.963, "r2scan_gap_at_one_k_point_ev": 2.25}, "mean_of_all_stacks": {"electron_barrier_ev": 1.493, "hole_barrier_ev": 1.993, "percent_with_a_gap": 100.0}, "partly_crystallised": false, "strongest_bragg_peak_of_the_cations": 0.466, "mean_atom_of_the_channel_faces": {"bonds_to_insulator_anions": 2.0, "bonds_to_insulator_cations": 0.062, "bonds_along_the_face": 0.0, "share_with_under_four_bonds": 0.0}, "largest_force_left_ev_angstrom": 0.131, "quench_ps": 13.8, "structure_from_learned_potential": {"lattice_angstrom": [[10.9, 0.0, 0.0], [0.0, 10.9, 0.0], [0.0, 0.0, 30.858]], "sites_fractional": [["Ga", 0.9752, 0.9525, 0.4522], ["Ga", 0.2585, 0.2368, 0.432], ["Ga", 0.942, 0.4846, 0.4396], ["Ga", 0.269, 0.7746, 0.4423], ["Ga", 0.505, 0.9645, 0.449], ["Ga", 0.7395, 0.265, 0.4448], ["Ga", 0.5323, 0.544, 0.4474], ["Ga", 0.7549, 0.7401, 0.4287], ["P", 0.1108, 0.3694, 0.3997], ["P", 0.3917, 0.1074, 0.398], ["P", 0.1205, 0.8744, 0.4006], ["P", 0.376, 0.6282, 0.4007], ["P", 0.6177, 0.3859, 0.3991], ["P", 0.8694, 0.1165, 0.4075], ["P", 0.6215, 0.8716, 0.3941], ["P", 0.8713, 0.6145, 0.3876], ["Ga", 0.9896, 0.2393, 0.3556], ["Ga", 0.2505, 0.9986, 0.3541], ["Ga", 0.004, 0.7504, 0.3522], ["Ga", 0.2457, 0.4965, 0.3545], ["Ga", 0.5002, 0.2503, 0.3545], ["Ga", 0.7506, 0.0036, 0.3549], ["Ga", 0.4967, 0.7479, 0.3516], ["Ga", 0.7395, 0.4915, 0.3498], ["P", 0.125, 0.125, 0.3091], ["P", 0.375, 0.375, 0.3091], ["P", 0.125, 0.625, 0.3091], ["P", 0.375, 0.875, 0.3091], ["P", 0.625, 0.125, 0.3091], ["P", 0.875, 0.375, 0.3091], ["P", 0.625, 0.625, 0.3091], ["P", 0.875, 0.875, 0.3091], ["Ga", 0.0, 0.0, 0.2649], ["Ga", 0.25, 0.25, 0.2649], ["Ga", 0.0, 0.5, 0.2649], ["Ga", 0.25, 0.75, 0.2649], ["Ga", 0.5, 0.0, 0.2649], ["Ga", 0.75, 0.25, 0.2649], ["Ga", 0.5, 0.5, 0.2649], ["Ga", 0.75, 0.75, 0.2649], ["P", 0.125, 0.375, 0.2208], ["P", 0.375, 0.125, 0.2208], ["P", 0.125, 0.875, 0.2208], ["P", 0.375, 0.625, 0.2208], ["P", 0.625, 0.375, 0.2208], ["P", 0.875, 0.125, 0.2208], ["P", 0.625, 0.875, 0.2208], ["P", 0.875, 0.625, 0.2208], ["Ga", 0.0, 0.25, 0.1766], ["Ga", 0.25, 0.0, 0.1766], ["Ga", 0.0, 0.75, 0.1766], ["Ga", 0.25, 0.5, 0.1766], ["Ga", 0.5, 0.25, 0.1766], ["Ga", 0.75, 0.0, 0.1766], ["Ga", 0.5, 0.75, 0.1766], ["Ga", 0.75, 0.5, 0.1766], ["P", 0.125, 0.125, 0.1325], ["P", 0.375, 0.375, 0.1325], ["P", 0.125, 0.625, 0.1325], ["P", 0.375, 0.875, 0.1325], ["P", 0.625, 0.125, 0.1325], ["P", 0.875, 0.375, 0.1325], ["P", 0.625, 0.625, 0.1325], ["P", 0.875, 0.875, 0.1325], ["Ga", 0.0031, 0.9956, 0.0869], ["Ga", 0.2541, 0.2439, 0.0887], ["Ga", 0.0033, 0.4983, 0.0884], ["Ga", 0.2494, 0.7529, 0.0888], ["Ga", 0.501, 0.9993, 0.0859], ["Ga", 0.7473, 0.2544, 0.0889], ["Ga", 0.5048, 0.5023, 0.0882], ["Ga", 0.7556, 0.7502, 0.0855], ["P", 0.136, 0.3737, 0.046], ["P", 0.372, 0.1254, 0.0404], ["P", 0.1371, 0.8758, 0.039], ["P", 0.3808, 0.6328, 0.0467], ["P", 0.6371, 0.3892, 0.0419], ["P", 0.8685, 0.1235, 0.0461], ["P", 0.631, 0.8777, 0.0395], ["P", 0.8912, 0.6253, 0.041], ["Ga", 0.99, 0.2612, 0.0091], ["Ga", 0.2796, 0.9819, 0.9901], ["Ga", 0.0486, 0.7158, 0.9963], ["Ga", 0.2707, 0.496, 0.0045], ["Ga", 0.4963, 0.267, 0.0036], ["Ga", 0.7172, 0.0395, 0.9969], ["Ga", 0.489, 0.7615, 0.9985], ["Ga", 0.7862, 0.4934, 0.9937], ["O", 0.4664, 0.5176, 0.5035], ["O", 0.7914, 0.5066, 0.6658], ["O", 0.7467, 0.7524, 0.6568], ["O", 0.5478, 0.3038, 0.9032], ["Lu", 0.9932, 0.9932, 0.9448], ["O", 0.5593, 0.3295, 0.5651], ["O", 0.3399, 0.5858, 0.5938], ["O", 0.5026, 0.122, 0.7719], ["O", 0.6544, 0.6548, 0.4678], ["O", 0.9606, 0.7902, 0.9522], ["O", 0.6122, 0.1643, 0.9764], ["Lu", 0.4376, 0.7274, 0.723], ["Lu", 0.8143, 0.3056, 0.8214], ["O", 0.1654, 0.6011, 0.9707], ["Lu", 0.6047, 0.5274, 0.557], ["O", 0.4867, 0.3054, 0.6462], ["Al", 0.1508, 0.2418, 0.5273], ["Lu", 0.6446, 0.1081, 0.5466], ["O", 0.3652, 0.8854, 0.4739], ["Lu", 0.4758, 0.1958, 0.8491], ["O", 0.6106, 0.0348, 0.611], ["Lu", 0.9264, 0.9843, 0.8192], ["O", 0.2817, 0.6125, 0.6915], ["O", 0.2273, 0.3698, 0.6382], ["Lu", 0.5362, 0.9325, 0.8013], ["O", 0.1971, 0.003, 0.9394], ["O", 0.1086, 0.3847, 0.8997], ["O", 0.0573, 0.9304, 0.5074], ["O", 0.0272, 0.5941, 0.4726], ["O", 0.9101, 0.3862, 0.9754], ["O", 0.0335, 0.2073, 0.6725], ["O", 0.7381, 0.977, 0.7862], ["O", 0.2894, 0.3278, 0.5495], ["O", 0.0887, 0.654, 0.587], ["O", 0.428, 0.1048, 0.5483], ["O", 0.0301, 0.4541, 0.7004], ["O", 0.979, 0.1724, 0.8151], ["Lu", 0.8581, 0.6811, 0.9076], ["Lu", 0.8984, 0.5921, 0.6108], ["Lu", 0.7096, 0.193, 0.9126], ["O", 0.6057, 0.7928, 0.7538], ["Lu", 0.1504, 0.8879, 0.7432], ["O", 0.3569, 0.3829, 0.723], ["O", 0.133, 0.8918, 0.8153], ["Al", 0.6665, 0.612, 0.6649], ["O", 0.7353, 0.5464, 0.9396], ["O", 0.1456, 0.8599, 0.6745], ["O", 0.0096, 0.9966, 0.8805], ["O", 0.0028, 0.4136, 0.6069], ["Lu", 0.4478, 0.8205, 0.9013], ["Lu", 0.6834, 0.14, 0.7376], ["O", 0.2343, 0.1618, 0.4856], ["O", 0.9561, 0.4429, 0.8005], ["O", 0.676, 0.1719, 0.8449], ["O", 0.9656, 0.9592, 0.7498], ["Lu", 0.1151, 0.3178, 0.8318], ["Lu", 0.5274, 0.4866, 0.9295], ["Lu", 0.7887, 0.8528, 0.7326], ["Lu", 0.5363, 0.4199, 0.7502], ["Lu", 0.3649, 0.2246, 0.604], ["Al", 0.3789, 0.4874, 0.8274], ["Lu", 0.0177, 0.1712, 0.7419], ["O", 0.8056, 0.207, 0.5747], ["O", 0.5161, 0.6813, 0.947], ["O", 0.6589, 0.3227, 0.7068], ["Al", 0.9807, 0.325, 0.9261], ["O", 0.8407, 0.3849, 0.4716], ["O", 0.4075, 0.888, 0.97], ["O", 0.395, 0.5254, 0.882], ["O", 0.861, 0.8273, 0.4669], ["O", 0.2344, 0.6851, 0.495], ["Lu", 0.4025, 0.4759, 0.6586], ["O", 0.1288, 0.6803, 0.7672], ["O", 0.1507, 0.3072, 0.7637], ["O", 0.5488, 0.7757, 0.8445], ["O", 0.8586, 0.304, 0.8904], ["O", 0.6951, 0.46, 0.7914], ["Lu", 0.9717, 0.6327, 0.809], ["Lu", 0.2061, 0.4996, 0.4731], ["Lu", 0.7137, 0.8103, 0.5209], ["O", 0.8332, 0.657, 0.7559], ["O", 0.7791, 0.4723, 0.5755], ["O", 0.6267, 0.2217, 0.4858], ["Lu", 0.2693, 0.7323, 0.8136], ["O", 0.4332, 0.3481, 0.8077], ["Lu", 0.774, 0.9389, 0.6295], ["O", 0.099, 0.4062, 0.5204], ["O", 0.2177, 0.5096, 0.8234], ["O", 0.2729, 0.7659, 0.8811], ["O", 0.3068, 0.8531, 0.5744], ["Lu", 0.1896, 0.5688, 0.9005], ["O", 0.8576, 0.7048, 0.5545], ["O", 0.6034, 0.9627, 0.496], ["O", 0.4015, 0.4039, 0.9774], ["O", 0.4326, 0.5946, 0.7877], ["O", 0.5558, 0.5747, 0.7054], ["O", 0.5695, 0.7269, 0.5568], ["Lu", 0.1802, 0.4736, 0.5811], ["Lu", 0.2674, 0.0004, 0.5268], ["Lu", 0.2108, 0.9995, 0.8679], ["O", 0.1941, 0.0757, 0.7277], ["Lu", 0.0239, 0.7301, 0.5222], ["O", 0.8157, 0.7252, 0.8428], ["Lu", 0.672, 0.3433, 0.6311], ["O", 0.0213, 0.1907, 0.9557], ["O", 0.3445, 0.3692, 0.454], ["Lu", 0.4487, 0.2948, 0.5084], ["Lu", 0.4467, 0.9408, 0.6161], ["O", 0.9967, 0.1988, 0.514], ["O", 0.7918, 0.026, 0.9434], ["O", 0.8386, 0.2524, 0.7528], ["O", 0.1592, 0.1209, 0.5707], ["Al", 0.0681, 0.3555, 0.6566], ["Lu", 0.3863, 0.7029, 0.5407], ["Lu", 0.9544, 0.0579, 0.5583], ["Lu", 0.8972, 0.3497, 0.5404], ["O", 0.3539, 0.8535, 0.7685], ["Lu", 0.3178, 0.2049, 0.7583], ["O", 0.2608, 0.1742, 0.8334], ["O", 0.0168, 0.6221, 0.8776], ["Lu", 0.8406, 0.4536, 0.7324], ["O", 0.3234, 0.0661, 0.6392], ["O", 0.7848, 0.9604, 0.5554], ["O", 0.742, 0.0078, 0.6931], ["O", 0.4299, 0.9973, 0.8628], ["Lu", 0.1871, 0.4965, 0.7403], ["O", 0.5813, 0.5308, 0.6249], ["Lu", 0.2407, 0.7339, 0.6367], ["O", 0.9632, 0.9832, 0.621], ["Lu", 0.1312, 0.0453, 0.6509], ["Lu", 0.6634, 0.661, 0.8031], ["O", 0.4223, 0.7986, 0.6596]]}, "structure_after_r2scan": {"lattice_angstrom": [[10.9, 0.0, 0.0], [0.0, 10.9, 0.0], [0.0, 0.0, 30.858]], "sites_fractional": [["Ga", 0.9729, 0.9567, 0.4534], ["Ga", 0.2558, 0.2427, 0.4328], ["Ga", 0.9372, 0.4871, 0.4421], ["Ga", 0.266, 0.7771, 0.4432], ["Ga", 0.4994, 0.9723, 0.4499], ["Ga", 0.7345, 0.2662, 0.4454], ["Ga", 0.53, 0.5497, 0.4484], ["Ga", 0.7537, 0.7443, 0.4295], ["P", 0.1079, 0.3718, 0.3998], ["P", 0.3884, 0.112, 0.3984], ["P", 0.1174, 0.8762, 0.401], ["P", 0.376, 0.6327, 0.4007], ["P", 0.6159, 0.39, 0.3995], ["P", 0.8674, 0.1183, 0.4081], ["P", 0.6196, 0.8766, 0.3951], ["P", 0.8704, 0.6167, 0.3886], ["Ga", 0.989, 0.2394, 0.356], ["Ga", 0.2497, 0.999, 0.3547], ["Ga", 0.0037, 0.7505, 0.3526], ["Ga", 0.2459, 0.4973, 0.3556], ["Ga", 0.5007, 0.252, 0.355], ["Ga", 0.7511, 0.0045, 0.3551], ["Ga", 0.4981, 0.7499, 0.3522], ["Ga", 0.7403, 0.4926, 0.3503], ["P", 0.125, 0.125, 0.3091], ["P", 0.375, 0.375, 0.3091], ["P", 0.125, 0.625, 0.3091], ["P", 0.375, 0.875, 0.3091], ["P", 0.625, 0.125, 0.3091], ["P", 0.875, 0.375, 0.3091], ["P", 0.625, 0.625, 0.3091], ["P", 0.875, 0.875, 0.3091], ["Ga", 0.0, 0.0, 0.2649], ["Ga", 0.25, 0.25, 0.2649], ["Ga", 0.0, 0.5, 0.2649], ["Ga", 0.25, 0.75, 0.2649], ["Ga", 0.5, 0.0, 0.2649], ["Ga", 0.75, 0.25, 0.2649], ["Ga", 0.5, 0.5, 0.2649], ["Ga", 0.75, 0.75, 0.2649], ["P", 0.125, 0.375, 0.2208], ["P", 0.375, 0.125, 0.2208], ["P", 0.125, 0.875, 0.2208], ["P", 0.375, 0.625, 0.2208], ["P", 0.625, 0.375, 0.2208], ["P", 0.875, 0.125, 0.2208], ["P", 0.625, 0.875, 0.2208], ["P", 0.875, 0.625, 0.2208], ["Ga", 0.0, 0.25, 0.1766], ["Ga", 0.25, 0.0, 0.1766], ["Ga", 0.0, 0.75, 0.1766], ["Ga", 0.25, 0.5, 0.1766], ["Ga", 0.5, 0.25, 0.1766], ["Ga", 0.75, 0.0, 0.1766], ["Ga", 0.5, 0.75, 0.1766], ["Ga", 0.75, 0.5, 0.1766], ["P", 0.125, 0.125, 0.1325], ["P", 0.375, 0.375, 0.1325], ["P", 0.125, 0.625, 0.1325], ["P", 0.375, 0.875, 0.1325], ["P", 0.625, 0.125, 0.1325], ["P", 0.875, 0.375, 0.1325], ["P", 0.625, 0.625, 0.1325], ["P", 0.875, 0.875, 0.1325], ["Ga", 0.0036, 0.9939, 0.0868], ["Ga", 0.2542, 0.2432, 0.0887], ["Ga", 0.0027, 0.4977, 0.0884], ["Ga", 0.2499, 0.7517, 0.0888], ["Ga", 0.5002, 0.9987, 0.0858], ["Ga", 0.7476, 0.2532, 0.0889], ["Ga", 0.5053, 0.5009, 0.0883], ["Ga", 0.7557, 0.7494, 0.0855], ["P", 0.1335, 0.3709, 0.0462], ["P", 0.3697, 0.1218, 0.0402], ["P", 0.1358, 0.8717, 0.0391], ["P", 0.3795, 0.6293, 0.047], ["P", 0.635, 0.3854, 0.042], ["P", 0.8665, 0.1198, 0.0465], ["P", 0.6288, 0.8747, 0.0401], ["P", 0.8881, 0.6221, 0.041], ["Ga", 0.9881, 0.2565, 0.0093], ["Ga", 0.2776, 0.9762, 0.9895], ["Ga", 0.0465, 0.7105, 0.9964], ["Ga", 0.2685, 0.4921, 0.0049], ["Ga", 0.4942, 0.2625, 0.0035], ["Ga", 0.715, 0.0353, 0.9975], ["Ga", 0.4875, 0.7575, 0.9988], ["Ga", 0.7834, 0.4867, 0.994], ["O", 0.4659, 0.5227, 0.5045], ["O", 0.7875, 0.485, 0.6661], ["O", 0.7541, 0.7304, 0.6559], ["O", 0.5431, 0.2943, 0.9043], ["Lu", 0.9897, 0.9864, 0.9445], ["O", 0.5789, 0.3333, 0.5606], ["O", 0.3347, 0.5834, 0.5949], ["O", 0.4986, 0.1106, 0.7729], ["O", 0.6514, 0.662, 0.4685], ["O", 0.9569, 0.7846, 0.9529], ["O", 0.6115, 0.1603, 0.9773], ["Lu", 0.4369, 0.7197, 0.7222], ["Lu", 0.808, 0.2982, 0.8207], ["O", 0.1631, 0.596, 0.9709], ["Lu", 0.606, 0.5295, 0.558], ["O", 0.4694, 0.2976, 0.6377], ["Al", 0.1404, 0.2453, 0.5261], ["Lu", 0.6348, 0.113, 0.5472], ["O", 0.3579, 0.8928, 0.4736], ["Lu", 0.4723, 0.1861, 0.8496], ["O", 0.6088, 0.0315, 0.6119], ["Lu", 0.9217, 0.9783, 0.8192], ["O", 0.2812, 0.607, 0.6913], ["O", 0.2151, 0.3685, 0.6386], ["Lu", 0.5321, 0.9223, 0.801], ["O", 0.1936, 0.9958, 0.9392], ["O", 0.1064, 0.3777, 0.9004], ["O", 0.0558, 0.9359, 0.5082], ["O", 0.02, 0.5982, 0.4752], ["O", 0.9096, 0.3822, 0.976], ["O", 0.0265, 0.2052, 0.6733], ["O", 0.7344, 0.9667, 0.786], ["O", 0.2823, 0.3333, 0.5483], ["O", 0.0844, 0.657, 0.5884], ["O", 0.4192, 0.1087, 0.5506], ["O", 0.0277, 0.4508, 0.702], ["O", 0.9716, 0.167, 0.8147], ["Lu", 0.8547, 0.672, 0.9086], ["Lu", 0.894, 0.6068, 0.6123], ["Lu", 0.7078, 0.1865, 0.9127], ["O", 0.6046, 0.783, 0.7537], ["Lu", 0.1466, 0.8785, 0.7447], ["O", 0.3532, 0.372, 0.722], ["O", 0.1278, 0.8814, 0.8158], ["Al", 0.667, 0.5932, 0.6653], ["O", 0.7313, 0.5363, 0.9397], ["O", 0.1342, 0.8487, 0.6761], ["O", 0.0056, 0.9899, 0.8803], ["O", 0.9924, 0.4179, 0.6083], ["Lu", 0.4438, 0.8099, 0.901], ["Lu", 0.6778, 0.1253, 0.7361], ["O", 0.2244, 0.1642, 0.4851], ["O", 0.9527, 0.4353, 0.8016], ["O", 0.673, 0.1623, 0.8456], ["O", 0.9617, 0.9536, 0.7501], ["Lu", 0.1105, 0.31, 0.8325], ["Lu", 0.5248, 0.4789, 0.9298], ["Lu", 0.7885, 0.843, 0.7328], ["Lu", 0.5327, 0.4058, 0.749], ["Lu", 0.3293, 0.216, 0.6042], ["Al", 0.3768, 0.4783, 0.8275], ["Lu", 0.0117, 0.1667, 0.7425], ["O", 0.7976, 0.2166, 0.5796], ["O", 0.5146, 0.6743, 0.9481], ["O", 0.6326, 0.2947, 0.7038], ["Al", 0.9772, 0.3193, 0.9264], ["O", 0.8335, 0.3867, 0.4725], ["O", 0.4062, 0.883, 0.97], ["O", 0.3944, 0.5203, 0.8818], ["O", 0.8589, 0.8308, 0.4683], ["O", 0.2316, 0.6883, 0.4957], ["Lu", 0.3973, 0.4677, 0.657], ["O", 0.1275, 0.6708, 0.7681], ["O", 0.147, 0.2997, 0.7642], ["O", 0.5431, 0.7641, 0.844], ["O", 0.8558, 0.2986, 0.8903], ["O", 0.6903, 0.4493, 0.7906], ["Lu", 0.9702, 0.625, 0.8103], ["Lu", 0.1996, 0.5027, 0.4751], ["Lu", 0.7092, 0.8163, 0.5214], ["O", 0.8321, 0.6477, 0.7567], ["O", 0.7909, 0.5105, 0.566], ["O", 0.616, 0.216, 0.4831], ["Lu", 0.2705, 0.7213, 0.8136], ["O", 0.4305, 0.3387, 0.8079], ["Lu", 0.7694, 0.9221, 0.6266], ["O", 0.0879, 0.4085, 0.5213], ["O", 0.2149, 0.4992, 0.8244], ["O", 0.2681, 0.7569, 0.8813], ["O", 0.3008, 0.8532, 0.5743], ["Lu", 0.1879, 0.5616, 0.9007], ["O", 0.86, 0.7449, 0.5623], ["O", 0.5937, 0.9639, 0.4977], ["O", 0.3987, 0.4003, 0.9781], ["O", 0.4266, 0.585, 0.7868], ["O", 0.5551, 0.5636, 0.7059], ["O", 0.5665, 0.7322, 0.5592], ["Lu", 0.1703, 0.4754, 0.582], ["Lu", 0.2606, 0.002, 0.5262], ["Lu", 0.2085, 0.9886, 0.8676], ["O", 0.1859, 0.0672, 0.7281], ["Lu", 0.0192, 0.7391, 0.524], ["O", 0.8092, 0.711, 0.8438], ["Lu", 0.6593, 0.3195, 0.6311], ["O", 0.0168, 0.1846, 0.9561], ["O", 0.3403, 0.3756, 0.4551], ["Lu", 0.4477, 0.3045, 0.5095], ["Lu", 0.4419, 0.941, 0.6158], ["O", 0.9855, 0.2021, 0.5146], ["O", 0.7879, 0.0193, 0.944], ["O", 0.8291, 0.2479, 0.7512], ["O", 0.1524, 0.1283, 0.5708], ["Al", 0.0565, 0.3543, 0.6567], ["Lu", 0.3842, 0.7016, 0.5421], ["Lu", 0.946, 0.0653, 0.5604], ["Lu", 0.8883, 0.3561, 0.5425], ["O", 0.3518, 0.8445, 0.7683], ["Lu", 0.313, 0.1948, 0.7586], ["O", 0.2561, 0.1647, 0.8333], ["O", 0.0144, 0.6146, 0.8789], ["Lu", 0.8448, 0.4509, 0.733], ["O", 0.309, 0.0554, 0.6407], ["O", 0.7774, 0.9743, 0.5536], ["O", 0.7369, 0.9898, 0.6917], ["O", 0.4258, 0.9869, 0.8631], ["Lu", 0.1879, 0.4891, 0.7404], ["O", 0.5804, 0.5172, 0.6252], ["Lu", 0.2377, 0.7319, 0.6374], ["O", 0.9546, 0.9809, 0.622], ["Lu", 0.1195, 0.0353, 0.6547], ["Lu", 0.66, 0.6496, 0.8026], ["O", 0.4193, 0.7985, 0.6599]]}, "definitions": "The barrier for holes is the channel's valence edge less the insulator's, and that for electrons is the insulator's conduction edge less the channel's. By our own rule, the glass's valence edge passes over one filled level for every 20 anions, which in oxides usually puts it 0.2 to 0.7 eV under the highest, and with nitrogen can put it further. Its conduction edge passes over up to as many empty levels that are spread over fewer than ten atoms.", "run_times": ["r²SCAN and HSE06 on the channel's crystal in our DFT code (8 atoms): 15 s on 16 vCPUs (AMD EPYC).", "melt, quench and vibrations of the glass with PET-MAD, 6 runs (100 atoms): 1,459 to 2,030 s each on 4 vCPUs (AMD EPYC, Intel Xeon).", "r²SCAN relaxation of the glass in our DFT code, 6 runs (100 atoms): 178 to 624 s each on 16 vCPUs (AMD EPYC, Intel Xeon).", "levels of the glass in our DFT code, once with HSE06 and twice with dielectric-dependent PBE0, 6 runs (100 atoms): 453 to 827 s each on 16 vCPUs (AMD EPYC, Intel Xeon).", "melt and quench of the insulator on the channel with PET-MAD, 10 runs (220 atoms): 677 to 1,339 s each on 16 vCPUs (AMD EPYC, Intel Xeon).", "r²SCAN relaxation of the stack in our DFT code, 10 runs (220 atoms): 313 to 655 s each on 16 vCPUs (AMD EPYC, Intel Xeon)."]}